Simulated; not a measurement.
{"film": "amorphous In–Ga–Zn oxide (In:Ga:Zn = 4:1:1)", "defect": "an oxygen vacancy", "method": "Plane-wave PAW DFT in VASP 6.6.1, with the potentials In_d, Ga_d_GW, Zn, O and H, at 450 eV, in a periodic amorphous cell of about 72 metal atoms, made self-consistent at the one k-point (¼, ¼, ¼). Each run begins with a rough one in PBEsol, which in a charged cell gives a BRMIX warning, as it starts from neutral atoms. Every run is a single point at a structure that r²SCAN relaxed in our DFT code, in a cell that a learned potential had quenched. A defect's structure is a minimum from a search about one site. It needn't be the lowest there, nor its charge the stable one. The cell has one defect for about 100 O, and a uniform background cancels any charge. Its O are matched to the perfect film's by the least movement, which also names any vacant site, and a distance from the defect is from the nearest of that site and its H. The O K edge is the absorption of X-rays by one O's 1s electron, in the dipole approximation, as the mean of three polarisations. The cell is made self-consistent, without spin, with a whole 1s electron or half of one taken from that O and from the cell, in the meta-GGA r²SCAN or LAK. With that density held, the empty levels are found at four special k-points. A line's energy is its level, plus the cost in total energy of the whole hole in the same functional, plus one constant for each method, which puts crystalline ZnO's highest peak at 537.6 eV, the median of seven published spectra, which span 1.1 eV. Lines are Gaussians, 1 eV wide at half height, and there are no vibrations or excitations of a second electron. Everything is for 528 to 548 eV. The edge is where the cross-section first reaches 0.25 Mb, the mean energy is weighted by it, and a peak is a maximum that stands out by 3% of the highest. An initial-state shift is the depth of r²SCAN's 1s level with no hole, less the mean in the perfect cell. For that, the levels of the half of the atoms that lie furthest from the defect are aligned with the perfect cell's. The O is the hydroxyl's, or at a vacancy the one within 4 Å whose level the vacancy changes most, up or down. It's compared with the O at the same site of the perfect film. A film's spectrum would be the mean over all its O. In, Ga and Zn count as bonded to O within 2.65, 2.35 and 2.5 Å, and to H within 2.45, 2.2 and 2.25, and H to O within 1.3.", "film's_making": "The film is modelled by 7 cubic, periodic and stoichiometric cells of 174 atoms, with no surface and no hydrogen of their own. A learned potential cooled each from a melt, at 10 K/ps from 1,900 to 700 K, at no pressure. 1 more of this film's cells was dropped for beginning to crystallise. r²SCAN relaxed the cells to zero pressure, though a cube keeps a shear stress of about 1 GPa, and aged them: it put a vacancy (neutral, and +2) or a proton at each O, or a hydride beside each metal atom, relaxed, undid that and relaxed again, and kept any form that was over 0.04 eV lower with no O–O or metal–metal bond. A wider search can still find lower ones. A sputtered or ALD film isn't made so, and its structure may differ.", "known_errors": "At three sites in r²SCAN with a whole hole, a 3×3×3 mesh in place of the four k-points changed the cross-section by 1% on average, and moved the edge and peaks by at most 0.1 eV, though a faint peak can come or go. No larger cell was tried, and no second code has repeated a spectrum.", "lab_check": "Six measured peaks of crystalline β-Ga₂O₃, In₂O₃ and Mg(OH)₂ were compared with our nearest ones. On the scale that we had fixed beforehand, from the highest peaks of ZnO and MgO, r²SCAN's with a whole hole were 1.0 eV off on average, or 30% of the peaks' spacing, which misses our bar of 15%. That matched different peaks of MgO, so after seeing the spectra we set the scale here on ZnO alone. On it the miss is 0.5 eV (15%) with a whole hole in either functional, which is no fresh test. Half a hole does as well on the oxides, but gives no separate first peak in the hydroxide. The heights weren't checked, and we found no measured spectrum of a film like these or of a defect.", "series": "O K edges: oxygen vacancies in amorphous In–Ga–Zn oxide (In:Ga:Zn = 4:1:1)", "cell": {"name": "cell 5, site 165", "atoms_with_no_defect": "In48 Ga12 Zn12 O102", "side_Å": 13.17, "film's_density_g/cm³": 6.37}, "charge": "0", "metals_about_the_vacant_site_in_the_perfect_film": "In4", "atoms_within_4_Å_of_the_defect_or_described_below,_by_their_numbers_in_this_cell,_xyz_in_Å": "the vacant site: 0.00 0.00 0.00; In 20: -0.21 1.30 -1.35; In 43: 1.00 -1.36 -1.34; In 17: -1.66 -0.33 1.51; In 30: 1.11 1.82 1.68; O 138: -0.90 1.51 2.25; O 146: 2.46 1.78 0.12; O 140: 0.12 -0.34 -3.05; O 85: -0.13 3.09 -0.06; O 127: 1.79 0.10 2.59; O 88: 2.62 -1.80 0.05; O 153: -2.95 1.25 0.40; O 76: -0.70 -1.40 2.99; O 116: -3.02 -1.62 0.57; O 124: -0.55 -2.93 -1.92; O 141: 2.79 -0.14 -2.27; O 152: -1.84 1.75 -2.60; O 102: 1.26 2.39 -2.52; In 24: -1.97 3.08 1.21; In 26: 3.86 0.35 -0.59; In 25: 3.06 -1.45 2.10", "about_this_form": ["In r²SCAN this form's highest filled level lies 0.3 to 0.7 eV under the conduction edge. "], "O": "atom 140", "is": "the most changed O within 4 Å", "neighbours_(and_how_many_O_each_metal_has)": "In at 2.10 Å (6 O), In at 2.13 Å (6 O), In at 2.18 Å (5 O), In at 2.39 Å (4 O)", "from_the_defect_Å": 3.07, "in_the_perfect_film": "In at 2.12 Å (6 O), In at 2.16 Å (6 O), In at 2.17 Å (6 O), In at 2.26 Å (5 O)", "moved_from_there_Å": 0.21, "initial-state_shift_in_r²SCAN_eV": -0.18, "of_which_the_change_from_the_perfect_film_eV": -0.28, "absorption_in_the_perfect_film": {"cross-section_in_Mb_at_every_0.5_eV_from_528_eV": {"r²SCAN, whole hole": "0.00 0.00 0.00 0.00 0.00 0.01 0.06 0.18 0.38 0.63 0.84 0.83 0.71 0.64 0.62 0.59 0.66 0.76 0.83 0.92 1.00 1.04 1.00 0.87 0.71 0.62 0.51 0.39 0.30 0.26 0.24 0.23 0.22 0.22 0.22 0.21 0.21 0.22 0.24 0.25 0.27", "r²SCAN, half a hole": "0.00 0.00 0.00 0.00 0.01 0.05 0.13 0.24 0.42 0.64 0.79 0.81 0.75 0.68 0.61 0.62 0.71 0.79 0.87 0.94 1.09 1.28 1.35 1.21 1.06 0.91 0.70 0.51 0.41 0.36 0.31 0.29 0.28 0.27 0.25 0.24 0.25 0.27 0.27 0.28 0.30", "LAK, whole hole": "0.00 0.00 0.00 0.00 0.00 0.02 0.07 0.19 0.38 0.60 0.78 0.77 0.70 0.66 0.63 0.60 0.67 0.75 0.78 0.86 0.96 1.01 0.96 0.83 0.69 0.60 0.50 0.39 0.30 0.26 0.25 0.23 0.22 0.21 0.21 0.20 0.21 0.22 0.24 0.25 0.27"}, "peaks_in_eV_(and_Mb)": {"r²SCAN, whole hole": "533.2 (0.86), 538.5 (1.04)", "r²SCAN, half a hole": "533.3 (0.82), 538.9 (1.35)", "LAK, whole hole": "533.2 (0.79), 538.4 (1.01)"}, "edge_eV": {"r²SCAN, whole hole": 531.71, "r²SCAN, half a hole": 531.53, "LAK, whole hole": 531.68}, "mean_energy_eV": {"r²SCAN, whole hole": 538.08, "r²SCAN, half a hole": 538.34, "LAK, whole hole": 538.1}}, "absorption_with_the_defect": {"cross-section_in_Mb_at_every_0.5_eV_from_528_eV": {"r²SCAN, whole hole": "0.00 0.00 0.00 0.01 0.06 0.16 0.30 0.40 0.44 0.50 0.54 0.49 0.46 0.52 0.55 0.62 0.76 0.88 0.93 0.91 1.01 1.10 1.02 0.85 0.70 0.54 0.39 0.31 0.29 0.26 0.23 0.23 0.22 0.21 0.20 0.20 0.22 0.24 0.25 0.26 0.28", "r²SCAN, half a hole": "0.00 0.00 0.02 0.08 0.17 0.30 0.42 0.45 0.47 0.53 0.54 0.51 0.53 0.54 0.57 0.65 0.77 0.88 0.89 0.97 1.19 1.37 1.38 1.23 0.99 0.71 0.52 0.45 0.38 0.32 0.30 0.28 0.26 0.24 0.23 0.25 0.27 0.27 0.28 0.29 0.32", "LAK, whole hole": "0.00 0.00 0.00 0.02 0.07 0.17 0.30 0.38 0.42 0.49 0.51 0.47 0.47 0.52 0.54 0.60 0.72 0.83 0.89 0.90 1.00 1.07 0.98 0.82 0.67 0.53 0.39 0.30 0.28 0.25 0.23 0.22 0.21 0.20 0.19 0.20 0.22 0.24 0.25 0.26 0.28"}, "peaks_in_eV_(and_Mb)": {"r²SCAN, whole hole": "532.9 (0.54), 538.5 (1.10)", "r²SCAN, half a hole": "538.7 (1.40)", "LAK, whole hole": "532.9 (0.52), 538.5 (1.07)"}, "edge_eV": {"r²SCAN, whole hole": 530.82, "r²SCAN, half a hole": 530.31, "LAK, whole hole": 530.8}, "mean_energy_eV": {"r²SCAN, whole hole": 538.03, "r²SCAN, half a hole": 538.11, "LAK, whole hole": 538.04}}, "change_from_the_perfect_film_eV": {"edge": {"r²SCAN, whole hole": -0.89, "r²SCAN, half a hole": -1.22, "LAK, whole hole": -0.88}, "mean energy": {"r²SCAN, whole hole": -0.06, "r²SCAN, half a hole": -0.24, "LAK, whole hole": -0.06}}, "run_times": ["r²SCAN ground state, with core levels and field gradients, in VASP, 2 runs (173 to 174 atoms): 583 to 792 s each on 16 vCPUs (AMD EPYC).", "r²SCAN single point with a core hole, and its absorption at that density, in VASP, 2 runs (173 to 174 atoms): 1,516 to 2,437 s each on 16 vCPUs (AMD EPYC).", "r²SCAN single point with half a core hole, and its absorption at that density, in VASP, 2 runs (173 to 174 atoms): 1,521 to 3,794 s each on 16 vCPUs (AMD EPYC).", "LAK single point with a core hole, and its absorption at that density, in VASP, 2 runs (173 to 174 atoms): 2,728 to 3,087 s each on 16 vCPUs (AMD EPYC).", "LAK ground state, with core levels and field gradients, in VASP, 2 runs (173 to 174 atoms): 1,000 to 1,012 s each on 16 vCPUs (AMD EPYC)."]}